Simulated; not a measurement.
{"series": "Loss of AsH3 from M(OMe)4(AsH3) as a neutral molecule, in the gas", "what_changes": "the central atom, M", "about": "These values are gathered from the members' own records, and the series may have further members that aren't given here. A pair of members is compared in the methods that have both. The methods disagree on it if two put it in opposite orders, each by more than any stated margin, and it's otherwise too close to tell if one is within that margin. Signs are counted likewise. A percentage is null where the mean size is within the margin. Agreement between methods doesn't show that they're right.", "quantities": [{"quantity": "the reaction's enthalpy at 298 K, in kJ/mol", "methods_and_checks": ["Single points, in Gaussian bases, on PBE0-D3(BJ) structures, with shared vibrational and spin–orbit terms. CCSD(T) is in a triple-zeta basis, with MP2's correction to quadruple zeta. A member may never have been made. The check that follows covers only the members that are marked as within it. On 25 measured binding enthalpies of neutral ligands (mostly CO on transition metals, and amines and ethers on group 13), ωB97M-V is off by a mean of 13 kJ/mol (12%), and misses the marks that were set beforehand."], "members": [{"member": "Ti(OMe)4(AsH3)", "note": "In the lowest form found, AsH3 is only loosely held, over 1.3 times the sum of the covalent radii from the centre.", "ωB97M-V": 11.0, "PBE0-D3(BJ)": 11.6, "r²SCAN-D4": 9.7, "ωB97M(2)": 10.3, "CCSD(T)": 12.5}, {"member": "Hf(OMe)4(AsH3)", "ωB97M-V": 11.2, "PBE0-D3(BJ)": 11.3, "r²SCAN-D4": 9.8, "ωB97M(2)": 10.4, "CCSD(T)": 10.5}], "agreement": {"margin": 4.0, "all methods": {"on_each_member's_sign": {"agree": 2, "disagree": 0}, "on_each_pair's_order": {"agree": 0, "disagree": 0, "too_close_to_tell": 1}}, "PBE0-D3(BJ) against ωB97M-V": {"on_each_member's_sign": {"agree": 2, "disagree": 0}, "on_each_pair's_order": {"agree": 0, "disagree": 0, "too_close_to_tell": 1}, "mean_difference": 0.35, "mean_absolute_difference_as_percent_of_the_mean_size": 3.2, "mean_absolute_difference_in_changes_between_members_as_percent_of_their_mean_size": null}, "r²SCAN-D4 against ωB97M-V": {"on_each_member's_sign": {"agree": 2, "disagree": 0}, "on_each_pair's_order": {"agree": 0, "disagree": 0, "too_close_to_tell": 1}, "mean_difference": -1.35, "mean_absolute_difference_as_percent_of_the_mean_size": 12.2, "mean_absolute_difference_in_changes_between_members_as_percent_of_their_mean_size": null}, "ωB97M(2) against ωB97M-V": {"on_each_member's_sign": {"agree": 2, "disagree": 0}, "on_each_pair's_order": {"agree": 0, "disagree": 0, "too_close_to_tell": 1}, "mean_difference": -0.75, "mean_absolute_difference_as_percent_of_the_mean_size": 6.8, "mean_absolute_difference_in_changes_between_members_as_percent_of_their_mean_size": null}, "CCSD(T) against ωB97M-V": {"on_each_member's_sign": {"agree": 2, "disagree": 0}, "on_each_pair's_order": {"agree": 0, "disagree": 0, "too_close_to_tell": 1}, "mean_difference": 0.4, "mean_absolute_difference_as_percent_of_the_mean_size": 9.9, "mean_absolute_difference_in_changes_between_members_as_percent_of_their_mean_size": null}}}]}